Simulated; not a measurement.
{"formula": "FeGe(OH)6", "space_group": "P-1", "property": "the elastic constants, and the bulk, shear and Young's moduli", "method": {"name": "small strains, starting from the crystal as relaxed in LAK", "program": "VASP 6.6.1", "run_in": "LAK", "as_run": ["VASP strained the relaxed crystal, in LAK."], "in_general": "The cell is strained slightly along each independent direction, its atoms are relaxed, and the elastic constants are read from the stresses, in the ground state's own method and magnetic order. The moduli are Hill's means for a dense polycrystal at 0 K. They say how a perfect crystal gives at first, and nothing of when it yields or breaks. Our DFT code, VASP or ABINIT gives the forces and stresses, and our own scripts fit the constants to them. Outside our DFT code they also relax the atoms, and they correct VASP's stress for its cutoff.", "caveats": ["The real crystal is in P4₂/n, with its H disordered. This is an ordered model of it."]}, "notes": ["VASP strained the relaxed crystal, in LAK."], "values": {"bulk_modulus_in_GPa": null, "shear_modulus_in_GPa": null, "Young's_modulus_in_GPa": null}, "structure": {"cell": {"a": 7.526, "b": 7.607, "c": 7.626, "alpha": 90.14, "beta": 90.35, "gamma": 90.16}, "sites": [["Fe", "1a", 0, 0, 0], ["Fe", "1e", 0.5, 0.5, 0], ["Fe", "1f", 0.5, 0, 0.5], ["Fe", "1g", 0, 0.5, 0.5], ["Ge", "1b", 0, 0, 0.5], ["Ge", "1c", 0, 0.5, 0], ["Ge", "1d", 0.5, 0, 0], ["Ge", "1h", 0.5, 0.5, 0.5], ["O", "2i", 0.0556, 0.4285, 0.7679], ["O", "2i", 0.071, 0.0705, 0.73], ["O", "2i", 0.0793, 0.7334, 0.9395], ["O", "2i", 0.0832, 0.7669, 0.5502], ["O", "2i", 0.2327, 0.0626, 0.4214], ["O", "2i", 0.2353, 0.4386, 0.0737], ["O", "2i", 0.2648, 0.0787, 0.0563], ["O", "2i", 0.2677, 0.4241, 0.4318], ["O", "2i", 0.4161, 0.5534, 0.7316], ["O", "2i", 0.4222, 0.9436, 0.7659], ["O", "2i", 0.4322, 0.769, 0.0693], ["O", "2i", 0.4391, 0.7322, 0.4314], ["H", "2i", 0.0627, 0.2995, 0.7603], ["H", "2i", 0.0913, 0.7374, 0.8123], ["H", "2i", 0.1958, 0.0363, 0.7404], ["H", "2i", 0.2061, 0.7621, 0.5101], ["H", "2i", 0.2378, 0.0569, 0.2933], ["H", "2i", 0.239, 0.4416, 0.2024], ["H", "2i", 0.2612, 0.2079, 0.0552], ["H", "2i", 0.2636, 0.2958, 0.4384], ["H", "2i", 0.2937, 0.512, 0.7347], ["H", "2i", 0.3055, 0.759, 0.0401], ["H", "2i", 0.408, 0.8162, 0.7615], ["H", "2i", 0.4367, 0.7363, 0.3035]], "relaxed_in": "LAK", "starting_structure": "one from the Crystallography Open Database (Ross et al., American Mineralogist, 1988), to which we added H by geometry"}, "notes_on_the_results": {"notes": ["Stiffness: no result. A strained cell's calculation didn't finish."]}, "run_times": {"this_calculation": ["The learned potential PET-OMat, finite-difference Hessian to precondition DFT's relaxation, 7 runs (56 atoms): 48 to 76 s each on 4 vCPUs (AMD EPYC), summing to 7.5 min.", "VASP, LAK relaxation in a fixed cell for the elastic constants, unfinished (56 atoms, 48 k-points, spin-polarised): 5.0 h on 32 vCPUs (Intel Xeon).", "Together these used 161 vCPU-hours."]}}